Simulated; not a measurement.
{"formula": "Ba3MgTa2O9", "space_group": "P-3m1", "property": "the band gap in LAK, TASK, mTASK or HLE17, semilocal stand-ins for a hybrid", "method": {"name": "a meta-GGA made for gaps, starting from the crystal as relaxed in r²SCAN", "program": "VASP 6.6.1", "settings": {"functional": "TASK"}, "run_in": "TASK", "in_general": "Each meta-GGA is self-consistent on the ground state's structure and magnetic order, without spin–orbit coupling. In our tests against measured gaps, mean errors for s–p semiconductors and wide-gap insulators were: TASK +0.1 and −0.5 eV, mTASK +0.4 and +0.5, LAK −0.2 and −2.4, HLE17 −0.3 and −1.7, and r²SCAN −0.6 and −2.5. All were low for oxides with empty d shells, and TASK averaged −0.7 in oxides and fluorides. VASP gives the levels, and our own scripts find the band edges. Any check in GPAW calls Libxc through a wrapper of our own for LAK and HLE17, and makes some of its PAW files afresh."}, "structure": {"cell": {"a": 5.781, "c": 7.102}, "sites": [["Ba", "1a", 0, 0, 0], ["Ba", "2d", "1/3", "2/3", 0.3363], ["Mg", "1b", 0, 0, 0.5], ["Ta", "2d", "1/3", "2/3", 0.823], ["O", "3e", 0.5, 0, 0], ["O", "6i", 0.1719, 0.8281, 0.6752]], "relaxed_in": "r²SCAN", "starting_structure": "a measured one from the Crystallography Open Database"}, "values": {"band_gap_in_TASK_in_eV": 4.52, "excess_of_the_least_direct_gap_over_the_band_gap_in_TASK_in_eV": 0.17}, "notes_on_the_results": {"notes": ["Band gap in TASK, by VASP, on the structure that r²SCAN gave: 4.52 eV, indirect, from A to Γ. The least direct gap is 4.69 eV, at Γ.", "Band gap in r²SCAN itself, by our DFT code in the ground state: 3.89 eV, indirect, from A to Γ."]}, "run_times": {"this_calculation": ["VASP, TASK ground state and band-edge search (15 atoms, 4×4×4 k-mesh): 4.2 min on 16 vCPUs (Intel Xeon)."]}}